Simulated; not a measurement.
{"formula": "Rb2AsBr5", "space_group": "I4mm", "property": "refractive index and optical absorption", "method": {"name": "r²SCAN+rVV10 by independent particles, moved to HSE06's gap, without excitons, local fields, phonons or spin–orbit coupling", "program": "dft", "known_error": "In our tests on 54 crystals with direct gaps over 1.2 eV, it missed the refractive index measured below the gap by 3% on average, while Abbe numbers were about a quarter too high, and absorption near the edge was often only half the measured."}, "notes": ["The onsets share the error of HSE06's gap. In our tests on 150 semiconductors to which it gave 1 to 4 eV, HSE06 missed the measured gap by 0.3 eV on average, and was up to about 1 eV too narrow in ionic ones.", "Coordinates of k are in the reciprocal axes of the conventional cell.", "The remaining notes are on the crystal's structure and ground state.", "The gap of a halide in r²SCAN+rVV10 is typically 25 to 35% too narrow, by our tests."], "caution": "Some of these results are doubtful; see the notes after them.", "structure": {"cell": {"a": 7.789, "c": 9.278}, "sites": [["Rb", "4b", 0, 0.5, 0], ["As", "2a", 0, 0, 0.2403], ["Br", "2a", 0, 0, 0.9874], ["Br", "8c", 0.241, 0.241, 0.2501]], "relaxed_in": "r²SCAN+rVV10", "starting_structure": "a calculated one from the Open Quantum Materials Database"}, "values": {"refractive_index_at_long_wavelengths": 1.97, "electronic_permittivity": 3.88, "refractive_index_at_589_nm": 2.07, "refractive_index_at_589_nm_by_polarisation": {"across c": 2.16, "along c": 1.86}, "birefringence_at_long_wavelengths": 0.23, "birefringence_at_589_nm": 0.299, "abbe_number": 12, "onset_of_direct_absorption_at_1_per_μm_eV": 3.6, "onset_above_band_gap_eV": 0.27, "onset_of_direct_absorption_at_10_per_μm_eV": 3.64, "direct_absorption_at_589_nm_per_μm": 0, "efficiency_of_an_ideal_solar_cell_0.5_μm_thick_by_direct_absorption_percent": 0.8}, "ground_state": {"method": "r²SCAN+rVV10", "program": "dft", "energy_above_hull_meV_per_atom": 31, "magnetic_order": "none"}, "notes_on_the_results": {"notes": ["Every transition is moved up by 0.60 eV, which makes the least direct gap 3.60 eV, as in HSE06. The band gap in HSE06 is 3.33 eV, and without phonons nothing is absorbed between the two.", "The transition across r²SCAN+rVV10's least direct gap, at the zone-boundary point k = (0.5, 0, 0.5), is allowed: its Kane energy 2|p|²/m is 1.70 eV, as a mean over polarisations (2.5 across c and 0.01 along c).", "The polarisations' onsets lie close together: their spread, from where one reaches 1 per μm to where all do, is 0.05 eV.", "Up to 11 eV, the mean ε₂, smoothed by 0.1 eV, has peaks of 3.2 at 3.8 eV, 7.0 at 4.7 eV, 3.7 at 5.3 eV and 4.2 at 9.1 eV.", "Spin–orbit coupling, which is left out, narrows the band gap by 0.05 eV, and may move the onsets by as much."]}, "run_times": {"this_property": ["HSE06 single point (8 atoms, 32 k-points): 10 s on 16 vCPUs (AMD EPYC).", "r²SCAN+rVV10 single point with independent-particle optics (8 atoms, 75 k-points, 83 bands, k·p interpolation between the k-points): 23 s on 4 vCPUs (AMD EPYC).", "r²SCAN+rVV10 single point with independent-particle optics (8 atoms, 75 k-points, 1 k-point for the optics, 20 empty bands): 16 s on 4 vCPUs (AMD EPYC).", "Together these used 5.3 vCPU-minutes."]}}